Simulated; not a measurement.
{"formula": "TlCuThSe3", "space_group": "Cmcm", "property": "point defect", "of": {"defect": "Cu vacancy"}, "method": {"name": "r²SCAN+rVV10 supercell at one k-point, searched from several starting structures in PBEsol, corrected for its size, and set against HSE06's band edges", "program": "VASP 6.6.1, with our DFT code for the band edges and the permittivity, and pydefect 0.10.1 for the correction"}, "notes": ["Charges from +1 to −1 were calculated, in a supercell of 48 atoms whose images lie 9.5 Å apart. There, at one mean-value k-point, away from Γ, VASP relaxed seven defect structures with PBEsol, and then, with r²SCAN+rVV10, the best at each charge that the defect held. A relaxation stops, often at its first step in the second functional, once it is predicted to gain under 4 meV more in the first or 8 meV in the second, and that gain is counted. One that runs out of steps may have up to 50 meV left. The size correction (after Kumagai and Oba) uses a static permittivity of 15 to 21 by axis.", "The remaining notes are on the crystal's structure and ground state.", "r²SCAN+rVV10 puts Cu's and Ag's filled d levels too high, so such a compound's gap is typically 0.6 to 1.1 eV too narrow, and can close."], "caution": "Some of these results are doubtful; see the notes after them.", "structure": {"cell": {"a": 4.173, "b": 14.232, "c": 10.887}, "sites": [["Tl", "4c", 0, 0.2518, 0.25], ["Cu", "4c", 0, 0.5343, 0.25], ["Th", "4a", 0, 0, 0], ["Se", "4c", 0, 0.9328, 0.25], ["Se", "8f", 0, 0.367, 0.5664]], "relaxed_in": "r²SCAN+rVV10", "starting_structure": "a measured one from the Crystallography Open Database"}, "values": {"host_band_gap_eV": 2.26, "stable_charges": [0, -1], "transition_levels": [{"charges": "0/-1", "above_valence_band_eV": 0.03, "below_conduction_band_eV": 2.23, "kind": "shallow acceptor"}], "formation_energy_with_fermi_level_at_valence_band_top_eV": {"+1": 1.28, "0": 1.11, "-1": 1.13}, "formation_energy_with_fermi_level_in_mid_gap_eV": 0.0, "growth_for_these_energies": {"favours_the_defect": "most", "chemical_potentials_from_elements_at_0_K_eV": {"Cu": -0.32}, "in_equilibrium_with": ["solid TlCu₂Se₂ from the Materials Project", "solid Tl₄ThSe₄ from Alexandria", "solid Th₂Se₅ from the Materials Project"]}, "opposite_growth": {"chemical_potentials_from_elements_at_0_K_eV": {"Cu": 0.0}, "in_equilibrium_with": ["elemental Cu"], "adds_to_formation_energy_eV": 0.32}}, "ground_state": {"method": "r²SCAN+rVV10", "program": "our DFT code", "energy_above_hull_meV_per_atom": 0, "magnetic_order": "none"}, "notes_on_the_results": {"notes": ["Aligned by the mean electrostatic potential, HSE06's valence-band top lies 0.33 eV below r²SCAN+rVV10's, and its conduction-band bottom 0.05 eV above r²SCAN+rVV10's, whose gap is 1.88 eV with the supercell's settings. These values leave out spin–orbit coupling, which narrows the ground state's gap by 0.02 eV. Unless it is said below, a deep level stays put while those edges move, so its depth changes by that edge's shift.", "The level (0/−1) is shallow: no deeper state of its hole was found by a search that began in PBEsol, and a hydrogen-like model with a calculated band mass of 0.71 free-electron masses binds it by roughly 0.028 eV. No positive state was found to be stable in the gap (though the crossing (+1/−1) lies only 0.08 eV inside the valence band).", "At a charge of −1, its 4 nearest Se (at first 2.44 to 2.54 Å away) move about 0.15 Å outwards.", "At a charge of +1 it or the atoms near it can rearrange, but the best such structure that was found misses being stable by 0.18 eV where it comes nearest: its 4 nearest Se (at first 2.44 to 2.54 Å away) move by up to 0.3 Å outwards and 0.8 Å inwards, and two Se have formed a bond of 2.39 Å.", "Much of the conduction-band bottom lies on Th, whose 5f levels r²SCAN+rVV10 misplaces, so the defect's levels are less sure than usual.", "With the Fermi level less than 1.12 eV below the conduction-band bottom its energy is below zero, so it would form until it had pushed the Fermi level back."], "on_the_method": {"known_error": "This sort of defect wasn't checked systematically, but donors' levels deeper than 0.1 eV were 0.4 eV from measured ones on average, and anion vacancies' 0.6 eV; formation energies were 0.5 eV off for Schottky and Frenkel pairs, nearly all in halides, and a like calculation of neutral oxygen vacancies was 0.8 eV off."}}, "run_times": {"this_property": ["Our DFT code, r²SCAN single point, 2 runs (12 atoms): 15 s (48 k-points) and 26 s (144 k-points) on 4 vCPUs (AMD EPYC).", "Our DFT code, r²SCAN single point with band energies (12 atoms, 48 k-points, bands at 52 k-points): 11 s on 16 vCPUs (AMD EPYC).", "Our DFT code, r²SCAN single point with band energies (12 atoms, 48 k-points, bands at 16 k-points): 23 s on 4 vCPUs (AMD EPYC).", "Our DFT code, HSE06 single point with band energies (12 atoms, 48 k-points, bands at 2 k-points): 3.6 min on 16 vCPUs (Intel Xeon).", "Our DFT code, r²SCAN single point with band energies (12 atoms, 81 k-points, bands at 4 k-points): 17 s on 4 vCPUs (Intel Xeon).", "Our DFT code, r²SCAN DFPT Γ-point phonons, permittivity and Born charges with their ground state (12 atoms, 81 k-points, further k-points of its own for the field's response): 50 s on 16 vCPUs (AMD EPYC).", "pydefect, finite-size charge corrections, 7 runs: 1 to 4 s each on 4 vCPUs, summing to 17 s.", "Its runs, timed or not, include those on the perfect crystal, and any on an element, but not those behind its hull of competing phases."]}}